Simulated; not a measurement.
{"formula": "RbBr6Cl", "space_group": "P1", "property": "effective masses", "method": {"name": "r²SCAN+rVV10 without spin–orbit coupling or phonons, as the bare bands' conductivity masses, averaged over each edge's carriers at 300 K", "program": "The DFT code and BoltzTraP2 26.3.1"}, "notes": ["A carrier's mass is the harmonic mean over directions.", "The distance to the next band is the least at one k-point, among the states within 0.1 eV of the edge.", "Values are capped at 50 mₑ. A heavier mass is only rough, and the interpolation's noise can make it far too light.", "Coordinates of k are in the reciprocal axes of the conventional cell.", "The remaining notes are on the crystal's structure and ground state.", "The gap of a halide in r²SCAN+rVV10 is typically 25 to 35% too narrow, by our tests."], "caution": "Some of these results are doubtful; see the notes after them.", "values": {"electron_mass_mₑ": 13, "electron_masses_by_direction_mₑ": {"at 22° from the normal to the bc plane": 6.6, "at 18° from [1−1−1]": 16, "at 10° from c": "over 50"}, "electron_density_of_states_mass_mₑ": 15, "effective_density_of_conduction_states_at_300_K_per_cm3": 1.5e+21, "conduction_bottom_at": "near k = (0.3, 0.3, −0.05)", "distance_to_the_next_conduction_band_eV": 0.3, "hole_mass_mₑ": 4.3, "hole_masses_by_direction_mₑ": {"at 6° from [111]": 2.3, "at 11° from [11−1]": 5.4, "at 20° from [1−1−1]": 13}, "hole_density_of_states_mass_mₑ": 6.7, "effective_density_of_valence_states_at_300_K_per_cm3": 4.4e+20, "valence_top_at": "near k = (0.3, 0.3, −0.05)", "distance_to_the_next_valence_band_eV": 0.07}, "structure": {"cell": {"a": 5.759, "b": 7.668, "c": 7.479, "alpha": 113.29, "beta": 90.96, "gamma": 106.7}, "sites": [["Rb", "1a", 0, 0, 0], ["Br", "1a", 0.2835, 0.742, 0.1617], ["Br", "1a", 0.8702, 0.5266, 1.0246], ["Br", "1a", 0.4868, -0.0316, 0.7226], ["Br", "1a", 0.5722, 0.642, 0.5781], ["Br", "1a", 0.6679, 1.1828, 0.3574], ["Br", "1a", 1.0907, 0.3982, 0.4654], ["Cl", "1a", 0.4091, 0.2932, 0.8657]], "relaxed_in": "r²SCAN+rVV10", "starting_structure": "a calculated one from the Open Quantum Materials Database"}, "ground_state": {"method": "r²SCAN+rVV10", "program": "dft", "energy_above_hull_meV_per_atom": 59, "magnetic_order": "none"}, "notes_on_the_results": {"notes": ["Electrons, whose edge lies at a point near k = (0.3, 0.3, −0.05): 6.59 mₑ at 22° from the normal to the bc plane, 16.1 at 18° from [1−1−1] and 61 at 10° from c, with a harmonic mean of 13.0. Their density-of-states mass, with all bands and valleys, is 15.1 mₑ. At the edge's own wavevector, the next band lies 0.47 eV higher. Among the states within 0.1 eV of the edge, that vertical distance falls to about 0.30 eV.", "The remaining notes are on the crystal's structure and ground state.", "The crystal's relaxation moved far from the starting structure."], "on_the_method": {"known_error": "We have no test on bands as narrow as its electrons' and holes', whose masses depend strongly on the functional, and whose real carriers often hop as small polarons."}}, "run_times": {"this_property": ["r²SCAN+rVV10 single point with band energies, 5 runs (8 atoms, 36 k-points): from 10 s (bands at 91 k-points) to 25 s (bands at 281 k-points) on 16 vCPUs (Intel Xeon), summing to 87 s.", "r²SCAN+rVV10 single point with band energies (8 atoms, 36 k-points, bands at 2 k-points): 12 s on 4 vCPUs (Intel Xeon).", "BoltzTraP2, band interpolation and Boltzmann transport (8 atoms, 6 bands, 515 irreducible k-points): 7 s on 4 vCPUs (AMD EPYC).", "Together these used 24 vCPU-minutes."]}}